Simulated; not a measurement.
{"formula": "Y8Bi3Te4Se", "space_group": "R-3m", "property": "electric field gradients and quadrupole couplings", "method": {"name": "r²SCAN+rVV10", "program": "dft", "known_error": "In our tests on 74 crystals, 83 quadrupole couplings of various elements lay typically 10% from the measured ones, and within 25% four times in five, though small ones can be far off."}, "notes": ["The gradients are for atoms at rest. Vzz is the tensor's principal value of largest size. A coupling is the size of eQVzz/h, for the isotope's tabulated quadrupole moment Q (Stone, IAEA, INDC(NDS)-0833, 2021, and for Bi arXiv:2503.19488). A site's number counts its element's sites in the structure's order. The gradients are calculated with harder PAW data than usual, which can change the gradients at elements other than Bi by about a tenth.", "Spin–orbit coupling is left out, which can move the gradients at and beside Bi and Te. In our tests it moved some heavy elements' by next to nothing, and Bi's in Bi₂Se₃ by over half."], "caution": "Some of these results are doubtful; see the notes after them.", "structure": {"cell": {"a": 8.708, "c": 21.296}, "sites": [["Y", "6c", 0, 0, 0.2498], ["Y", "18h", 0.1584, 0.8416, 0.5796], ["Bi", "9d", 0.5, 0, 0.5], ["Te", "3a", 0, 0, 0], ["Te", "9e", 0.5, 0, 0], ["Se", "3b", 0, 0, 0.5]], "relaxed_in": "r²SCAN+rVV10", "starting_structure": "a calculated one from the Alexandria database"}, "values": {"sites": {"Y1": {"Vzz_1e21_V_per_m2": -0.02}, "Y2": {"Vzz_1e21_V_per_m2": 2.55, "asymmetry": 0.05}, "Bi": {"Vzz_1e21_V_per_m2": -4.15, "asymmetry": 0.08, "Vzz_axis": "at 42° to its shortest bond (to Y)", "isotope": "209Bi", "quadrupole_coupling_size_MHz": 42.3, "highest_NQR_line_MHz": 7.05}, "Te1": {"Vzz_1e21_V_per_m2": -2.67, "asymmetry": 0.0}, "Te2": {"Vzz_1e21_V_per_m2": 2.92, "asymmetry": 0.13}, "Se": {"Vzz_1e21_V_per_m2": 1.27, "asymmetry": 0.0}}}, "ground_state": {"method": "r²SCAN+rVV10", "program": "dft", "energy_above_hull_meV_per_atom": 32, "magnetic_order": "none"}, "notes_on_the_results": {"notes": ["Among the atoms of Bi, Vzz lies along 3 different directions.", "By Löwdin's projections, Bi's p orbital along the axis of Vzz holds 1.32 electrons, and the two across it 1.33 each on average. These counts move charge from anions to cations, so they compare only between sites with like neighbours, and to about 0.03 electron. In our tests an imbalance of under 0.2 electron followed the gradient poorly.", "At Y1, Y2, Te1, Te2 and Se, a coarser mesh of k-points may change the gradient by up to a quarter, or by 0.04 × 10²¹ V/m² where it is small.", "At Y1 the asymmetry comes out as 0.00. Only Vzz is given as a value, and it shows only that the gradient is near zero, since in a metal so small a one may be mostly the k-mesh's noise."]}, "run_times": {"this_property": ["r²SCAN+rVV10 single point with electric field gradients, 2 runs (16 atoms, 800 eV cutoff): 37 s (6×6×6 k-mesh) and 57 s (432 k-points) on 16 vCPUs (AMD EPYC).", "r²SCAN+rVV10 single point (16 atoms, 8×8×8 k-mesh): 42 s on 16 vCPUs (AMD EPYC).", "Together these used 36 vCPU-minutes."]}}